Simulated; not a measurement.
{"material": "LaRu2Ge2", "space_group": "I4/mmm (139)", "method": "Plane-wave PAW DFT in our DFT code, on a perfect, fully ordered crystal, which may really be disordered, or stable only at another pressure or temperature. The main method, r²SCAN, relaxed it at 0 K within its space group, and searched its primitive cell for a lower electronic or magnetic state. Its Fermi surface is in r²SCAN, PBEsol, LAK (the meta-GGA of Lebeda, Aschebrock and Kümmel), HSE06 and r²SCAN with spin–orbit coupling, all from that structure and any moments, with no further search. Spin–orbit coupling is left out unless it's named. The interpolated bands were cut into sheets at a row of energies, for a thermal mean at 295 K, and Chambers's formula was summed over the electrons' semiclassical orbits on them, without magnetic breakdown. Except in any section on phonons, the scattering isn't calculated. Every state is assumed to have either the same mean free path λ or the same relaxation time, whose size then cancels from the weak-field Hall coefficient.", "definitions": "The Hall tensor R is that of E = (R B) × J, and is negative for electrons. Its mean is a third of its trace. The Hall density is 1/|eR|, from that mean, and counts the carriers only for a single round pocket. ρλ is the resistivity times an equal path, and its mean is that of the mean conductivity. The Hall mobility is the size of the mean R over the mean resistivity, so in an anisotropic metal it mixes directions. It's left out where the anisotropy is extreme, or puts it above the mobility for every choice of axes. The ballistic conductance is per area of the named plane. x lies along a, y in the plane of a and b, and z at right angles to both.", "tests": "Our tests, as shares of a Hall tensor's largest component (or of 0.5e-10 m³/C, if that is more), for assumed scattering: in the main method, finer meshes and sheets moved about 4,000 metals' tensors at 0 K by a median 0.3%, about one in 100 by over 10%, and the worst by 56%. Our own sum over the triangles stands in for the orbits where the usual sheets failed, where ρλ differs over tenfold between directions, or where the tensors at 0 and 295 K lie very far apart. In PBEsol, VASP with BoltzTraP2 repeated 131 cells of up to 8 atoms within a median 2.5% for equal paths and 5% for equal times, though a tenth were over about 20% off, and the worst 73%. The finer settings moved the mean transverse magnetoresistance at 100 T nm by a median 0.3% of itself and up to 20%, where it's over 0.001%. HSE06's k-mesh is twice as coarse as the others', and neither it nor the phonons' meshes were tested.", "lab_check": "Our Hall coefficients missed their lab check, which was fixed beforehand for equal paths. In 15 nonmagnetic compounds at room temperature, two of them silicides and none an aluminide, the main method's differed from the measured ones by a median 59%, with one sign wrong, and 5 of 14 elements' signs were wrong too. For equal times the compounds' differed by 57%, with no sign wrong. With the phonons' own scattering they differed by 39%, with no sign wrong, in the 14 that gave a value. Most of the measurements are of films or were read off figures, and three doubtful ones were left out. Other studies of three of our worst misses, which we looked for only afterwards, differ from those used by up to tenfold and lie nearer to ours, so these figures may overstate our errors up to twofold.", "series": ["Crystals in I4/mmm with 2 Ge, 2 Ru and 1 X in the primitive cell: Hall coefficients", "Crystals in I4/mmm with 2 Ge, 1 La and 2 X in the primitive cell: Hall coefficients", "Crystals in I4/mmm with 1 La, 2 Ru and 2 X in the primitive cell: Hall coefficients"], "doubts": ["Some of these results are doubtful; see the notes after them."], "with_the_phonons'_scattering": "Its phonons weren't calculated, so its stability is unchecked too.", "Hall_coefficient_at_295_K_for_assumed_scattering_1e-10_m3_C": {"r²SCAN": {"equal_mean_free_paths": {"field along a": 2.61, "field along c": 2.9, "mean": 2.71}, "equal_relaxation_times": {"field along a": 3.9, "field along c": 3.63, "mean": 3.81}}, "PBEsol": {"equal_mean_free_paths": {"field along a": 2.24, "field along c": 3.66, "mean": 2.71}, "equal_relaxation_times": {"field along a": 3.33, "field along c": 4.66, "mean": 3.77}}, "LAK": {"equal_mean_free_paths": {"field along a": 2.43, "field along c": 2.23, "mean": 2.37}, "equal_relaxation_times": {"field along a": 3.77, "field along c": 3.29, "mean": 3.61}}, "HSE06": {"equal_mean_free_paths": {"field along a": 2.76, "field along c": 1.34, "mean": 2.29}, "equal_relaxation_times": {"field along a": 4.18, "field along c": 1.98, "mean": 3.44}}, "r²SCAN with spin–orbit coupling": {"equal_mean_free_paths": {"field along a": 2.64, "field along c": 3.05, "mean": 2.77}, "equal_relaxation_times": {"field along a": 3.95, "field along c": 3.9, "mean": 3.93}}}, "its_mean_for_equal_paths": {"sign": "All 5 methods with a value have it positive, though they share that assumption.", "range_across_methods_1e-10_m3_C": 0.48, "as_percent_of_their_mean_size": 19.0}, "from_that_mean": {"r²SCAN": {"sign": "as of holes", "Hall_density_1e22_per_cm3": 2.31, "Hall_density_per_atom": 0.434, "Hall_mobility_for_each_nm_of_path_cm2_V_s": 1.53}, "PBEsol": {"sign": "as of holes", "Hall_density_1e22_per_cm3": 2.3, "Hall_density_per_atom": 0.433, "Hall_mobility_for_each_nm_of_path_cm2_V_s": 1.58}, "LAK": {"sign": "as of holes", "Hall_density_1e22_per_cm3": 2.64, "Hall_density_per_atom": 0.497, "Hall_mobility_for_each_nm_of_path_cm2_V_s": 1.37}, "HSE06": {"sign": "as of holes", "Hall_density_1e22_per_cm3": 2.73, "Hall_density_per_atom": 0.513, "Hall_mobility_for_each_nm_of_path_cm2_V_s": 1.25}, "r²SCAN with spin–orbit coupling": {"sign": "as of holes", "Hall_density_1e22_per_cm3": 2.25, "Hall_density_per_atom": 0.423, "Hall_mobility_for_each_nm_of_path_cm2_V_s": 1.56}}, "by_band_in_r²SCAN_for_equal_paths": {"about": "The bands near the Fermi level, upwards in energy, but for those with next to no part. Two that a screw axis sticks together on a face of the zone count as one.", "bands": [{"percent_of_the_conductivity": 4.6, "part_of_the_mean_Hall_coefficient_1e-10_m3_C": 1.16}, {"percent_of_the_conductivity": 5.8, "part_of_the_mean_Hall_coefficient_1e-10_m3_C": 1.21}, {"percent_of_the_conductivity": 77.2, "part_of_the_mean_Hall_coefficient_1e-10_m3_C": 3.22}, {"percent_of_the_conductivity": 12.4, "part_of_the_mean_Hall_coefficient_1e-10_m3_C": -2.88}]}, "magnetoresistance": {"about": "The rise of the resistivity in a field, in % and to no finer than 0.001, for equal paths. It depends only on the field times the path. A mean is over fields and currents along x, y and z. These values have no lab check.", "transverse_mean": {"r²SCAN": {"100 T nm": 0.52, "1000 T nm": 19.0}, "PBEsol": {"100 T nm": 0.54, "1000 T nm": 20.0}, "LAK": {"100 T nm": 0.53, "1000 T nm": 19.0}, "HSE06": {"100 T nm": 0.55, "1000 T nm": 19.0}, "r²SCAN with spin–orbit coupling": {"100 T nm": 0.45, "1000 T nm": 18.0}}, "longitudinal_mean": {"r²SCAN": {"100 T nm": 0.15, "1000 T nm": 2.9}, "PBEsol": {"100 T nm": 0.18, "1000 T nm": 3.3}, "LAK": {"100 T nm": 0.14, "1000 T nm": 2.9}, "HSE06": {"100 T nm": 0.14, "1000 T nm": 2.8}, "r²SCAN with spin–orbit coupling": {"100 T nm": 0.096, "1000 T nm": 2.4}}, "in_r²SCAN_at_100_T_nm": {"field along x": {"current along x": 0.2, "current along y": 0.59, "current along z": 0.36}, "field along y": {"current along x": 0.59, "current along y": 0.2, "current along z": 0.36}, "field along z": {"current along x": 0.61, "current along y": 0.61, "current along z": 0.055}}}, "Fermi_surface": {"r²SCAN": {"rho_lambda_1e-16_ohm_m2": {"along a": 26.7, "along c": 10.6, "mean": 17.7}, "mean_speed_1e5_m_s": 5.75, "ballistic_conductance_1e15_S_m2": {"(001)": 0.586, "(100)": 0.321, "(110)": 0.343, "(101)": 0.381, "(111)": 0.352}}, "PBEsol": {"rho_lambda_1e-16_ohm_m2": {"along a": 26.7, "along c": 10.0, "mean": 17.2}, "mean_speed_1e5_m_s": 5.48, "ballistic_conductance_1e15_S_m2": {"(001)": 0.614, "(100)": 0.324, "(110)": 0.35, "(101)": 0.39, "(111)": 0.36}}, "LAK": {"rho_lambda_1e-16_ohm_m2": {"along a": 25.4, "along c": 10.5, "mean": 17.2}, "mean_speed_1e5_m_s": 5.85, "ballistic_conductance_1e15_S_m2": {"(001)": 0.596, "(100)": 0.335, "(110)": 0.357, "(101)": 0.394, "(111)": 0.365}}, "HSE06": {"rho_lambda_1e-16_ohm_m2": {"along a": 27.8, "along c": 10.9, "mean": 18.4}, "mean_speed_1e5_m_s": 6.89, "ballistic_conductance_1e15_S_m2": {"(001)": 0.569, "(100)": 0.31, "(110)": 0.332, "(101)": 0.368, "(111)": 0.34}}, "r²SCAN with spin–orbit coupling": {"rho_lambda_1e-16_ohm_m2": {"along a": 26.8, "along c": 10.7, "mean": 17.8}, "mean_speed_1e5_m_s": 5.67, "ballistic_conductance_1e15_S_m2": {"(001)": 0.584, "(100)": 0.321, "(110)": 0.341, "(101)": 0.38, "(111)": 0.35}}}, "at_0_K": {"Hall_coefficient_1e-10_m3_C": {"r²SCAN": {"equal_mean_free_paths": {"field along a": 2.58, "field along c": 3.1, "mean": 2.75}, "equal_relaxation_times": {"field along a": 3.91, "field along c": 3.7, "mean": 3.84}}}, "largest_change_of_a_component_with_finer_meshes_and_sheets_in_r²SCAN": {"equal_mean_free_paths": {"1e-10_m3_C": 0.002, "percent_of_the_largest_component": 0.1}, "equal_relaxation_times": {"1e-10_m3_C": 0.004, "percent_of_the_largest_component": 0.1}}}, "copper_calculated_likewise": {"Hall_coefficient_at_295_K_1e-10_m3_C": {"with_the_phonons'_scattering": {"r²SCAN": -0.399, "PBEsol": -0.389, "RPBE": -0.477}, "equal_mean_free_paths": {"r²SCAN": -0.357, "PBEsol": -0.358, "LAK": -0.35, "HSE06": -0.375}, "equal_relaxation_times": {"r²SCAN": -0.452, "PBEsol": -0.453, "LAK": -0.444, "HSE06": -0.472}}, "transverse_magnetoresistance_at_100_T_nm_percent": {"r²SCAN": 0.027, "PBEsol": 0.027, "LAK": 0.027, "HSE06": 0.028}}, "structure_in_r²SCAN": {"conventional_cell": {"lengths_A": [4.3084, 4.3084, 10.1411], "angles_deg": [90.0, 90.0, 90.0]}, "primitive_vectors_A": [[-2.1542, 2.1542, 5.0705], [2.1542, -2.1542, 5.0705], [2.1542, 2.1542, -5.0705]], "fractional_sites": [["La", 0.0, 0.0, 0.0], ["Ru", 0.75, 0.25, 0.5], ["Ru", 0.25, 0.75, 0.5], ["Ge", 0.3626, 0.3626, 0.0], ["Ge", 0.6374, 0.6374, 0.0]]}, "notes_on_the_results": {"doubts": ["In r²SCAN its ρλ differs 2.5-fold between directions, so a polycrystal's Hall coefficient can lie far from this mean."]}, "run_times": ["r²SCAN relaxation of the crystal, with a search for lower electronic states, in our DFT code (5 atoms): 274 s on 32 vCPUs (AMD EPYC).", "r²SCAN Fermi sheets at 295 K, with their orbits in a magnetic field, in our DFT code (5 atoms): 102 s on 16 vCPUs (AMD EPYC).", "r²SCAN Fermi sheets at 0 K, with their orbits in a magnetic field, in our DFT code, 2 runs (5 atoms): 37 to 54 s each on 16 vCPUs (AMD EPYC, Intel Xeon).", "PBEsol Fermi sheets at 295 K, with their orbits in a magnetic field, in our DFT code (5 atoms): 50 s on 16 vCPUs (AMD EPYC).", "LAK Fermi sheets at 295 K, with their orbits in a magnetic field, in our DFT code (5 atoms): 116 s on 16 vCPUs (Intel Xeon).", "HSE06 Fermi sheets at 295 K, with their orbits in a magnetic field, in our DFT code (5 atoms): 70 s on 16 vCPUs (AMD EPYC).", "r²SCAN with spin–orbit coupling Fermi sheets at 295 K, with their orbits in a magnetic field, in our DFT code (5 atoms): 146 s on 16 vCPUs (AMD EPYC 9755)."]}